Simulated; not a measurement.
{"formula": "RbCaF3", "space_group": "Pm-3m", "property": "effective masses", "method": {"name": "r²SCAN without spin–orbit coupling or phonons, as the bare bands' conductivity masses, averaged over each edge's carriers at 300 K", "program": "The DFT code and BoltzTraP2 26.3.1", "known_error": "We have no test on bands as narrow as its holes', whose masses depend strongly on the functional, and whose real carriers often hop as small polarons, while in our tests the electrons' masses of 12 semiconductors were 8% off HSE06's."}, "notes": ["The distance to the next band is the least at one k-point, among the states within 0.1 eV of the edge.", "The remaining notes are on the crystal's structure and ground state.", "The gap of a halide in r²SCAN is typically 25 to 35% too narrow, by our tests."], "values": {"electron_mass_mₑ": 0.52, "electron_density_of_states_mass_mₑ": 0.51, "effective_density_of_conduction_states_at_300_K_per_cm3": 9.2e+18, "conduction_bottom_at": "Γ", "distance_to_the_next_conduction_band_eV": 2.18, "hole_mass_mₑ": 5.2, "hole_density_of_states_mass_mₑ": 17, "effective_density_of_valence_states_at_300_K_per_cm3": 1.8e+21, "valence_top_at": "R", "distance_to_the_next_valence_band_eV": 0.0}, "structure": {"cell": {"a": 4.45}, "sites": [["Rb", "1a", 0, 0, 0], ["Ca", "1b", 0.5, 0.5, 0.5], ["F", "3c", 0, 0.5, 0.5]], "relaxed_in": "r²SCAN", "starting_structure": "a measured one from the Crystallography Open Database"}, "ground_state": {"method": "r²SCAN", "program": "dft", "energy_above_hull_meV_per_atom": 0, "magnetic_order": "none"}, "notes_on_the_results": {"notes": ["Three bands meet at the valence top."]}, "run_times": {"this_property": ["r²SCAN single point with band energies, 5 runs (5 atoms, 5×5×5 k-mesh): from 3 s (bands at 21 k-points) to 10 s (bands at 320 k-points) on 4 vCPUs (AMD EPYC), summing to 31 s.", "BoltzTraP2, band interpolation and Boltzmann transport (5 atoms, 7 bands, 216 irreducible k-points): 8 s on 4 vCPUs (Intel Xeon).", "Together these used 2.6 vCPU-minutes."]}}